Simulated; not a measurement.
{"formula": "SrCuScSe3", "space_group": "Cmcm", "property": "band gap", "method": {"name": "HSE06, without phonons or spin–orbit coupling, but for the values that name the coupling", "program": "dft", "known_error": "In our tests on 80 compounds of Cu or Ag, HSE06 missed the measured gap by 0.35 eV on average, and was usually too narrow."}, "notes": ["Coordinates of k are in the reciprocal axes of the conventional cell."], "structure": {"cell": {"a": 3.987, "b": 13.438, "c": 10.186}, "sites": [["Sr", "4c", 0, 0.2484, 0.25], ["Cu", "4c", 0, 0.5296, 0.25], ["Sc", "4a", 0, 0, 0], ["Se", "4c", 0, 0.9249, 0.25], ["Se", "8f", 0, 0.366, 0.5573]], "relaxed_in": "r²SCAN", "starting_structure": "a calculated one, made by putting other elements into a structure from the Materials Project or the Crystallography Open Database and relaxing it with the learned potential PET-OMat"}, "values": {"band_gap_eV": 1.55, "gap_type": "indirect", "valence_top_at": "Γ", "conduction_bottom_at": "zone-boundary point k = (0, 1, 0)", "least_direct_gap_eV": 1.82, "least_direct_gap_at": "zone-boundary point k = (0, 1, 0)", "band_gap_with_spin_orbit_eV": 1.5}, "ground_state": {"method": "r²SCAN", "program": "dft", "energy_above_hull_meV_per_atom": 0, "band_gap_eV": 0.94, "magnetic_order": "none"}, "notes_on_the_results": {"notes": ["The gap with spin–orbit coupling is HSE06's, less the 0.05 eV that the coupling takes from the gap in r²SCAN on this structure."]}, "run_times": {"this_property": ["HSE06 single point with band energies (12 atoms, 81 k-points, bands at 3 k-points): 56 s on 16 vCPUs (AMD EPYC).", "r²SCAN+SOC single point with band energies (12 atoms, 81 k-points, with a search for the band edges over many further k-points): 23 s on 16 vCPUs (AMD EPYC).", "Together these used 21 vCPU-minutes.", "Of these, the runs added for a study of the band edges with spin–orbit coupling (methods run: r²SCAN+SOC) used 6.1 vCPU-minutes.", "A calculation may also rest on runs that weren't added for it."]}}